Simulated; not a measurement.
{"formula": "CsLiYBr5", "space_group": "C2/c", "property": "Bader charges", "method": {"name": "r²SCAN+rVV10, with Bader's analysis of the density", "program": "our DFT code", "known_error": "In our tests on over 100 crystals, our DFT code's and VASP's mean charges of an element differed by 0.01 e in the median, and by about 0.3 e at most, in perchlorates, where our DFT code's match a calculation with all the electrons."}, "notes": ["Sites are numbered by element in the order of the structure's list, and are given only where an element's atoms differ by 0.05 e or more.", "A Bader charge is not an oxidation state: in a salt it's usually smaller, and in an alloy it also counts how the atoms share the space.", "Our own script averages the atoms' charges, and gives any maximum of the density on a bond between two like atoms of a non-metal or metalloid to those atoms.", "The remaining notes are on the crystal's structure and ground state.", "The gap of a halide in r²SCAN+rVV10 is typically 25 to 35% too narrow, by our tests."], "values": {"mean_charges_e": {"Cs": 0.86, "Li": 0.9, "Y": 2.1, "Br": -0.77}, "charges_of_unlike_sites_e": {"Br1": -0.73, "Br2": -0.78, "Br3": -0.79}, "mean_basin_volumes_Å3": {"Cs": 39.4, "Li": 4.1, "Y": 14.7, "Br": 43.7}}, "structure": {"cell": {"a": 9.21, "b": 12.642, "c": 10.384, "beta": 109.91}, "sites": [["Cs", "4e", 0, 0.3538, 0.25], ["Li", "4e", 0, 0.6889, 0.25], ["Y", "4a", 0, 0, 0], ["Br", "4e", 0, 0.0766, 0.25], ["Br", "8f", 0.105, 0.2007, 0.6005], ["Br", "8f", 0.198, 0.4245, 0.9412]], "relaxed_in": "r²SCAN+rVV10", "starting_structure": "a calculated one from the Alexandria database"}, "ground_state": {"method": "r²SCAN+rVV10", "program": "our DFT code", "energy_above_hull_meV_per_atom": 52, "magnetic_order": "none"}, "notes_on_the_results": {"notes": ["The basins leave out 3% of the cell, where the density is under 0.001 electrons per bohr³."]}, "run_times": {"this_property": ["Our DFT code, r²SCAN+rVV10 single point with Bader charges (16 atoms, 84 k-points): 22 s on 16 vCPUs (Intel Xeon)."]}}